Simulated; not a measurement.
{"material": "amorphous SiO₂/largely crystalline HfO₂ with an oxide layer of 75% Ag and 25% Be", "family": "dipole layers between amorphous silica and largely crystalline hafnia", "design": {"dopant": "Be", "codopant": "Ag", "share": 75}, "added_cations_1e14_per_cm2": {"Ag": 5.44, "Be": 1.81}, "method": "Learned potentials made this structure. NEP89 quenched the two films, and PET-MAD relaxed them, and then, with every mass set to 25 u, melted the middle of the stack at 5000 K, held it at 3200 K for 4.5 ps, cooled it to 1400 K in 9 ps and then to 100 K, and relaxed it. r²SCAN at 500 eV (PAW, Γ point, dipole correction) then relaxed it for up to 12 steps, towards 0.12 eV/Å. Atoms tagged 0 stayed where the potentials put them, and those tagged 2 moved as one body. The undoped stacks' and crystalline oxides' values were calculated beforehand in the DFT code, with the same PAW files. A threshold shift is the vacuum step of a blank, which is the same stack with a layer of HfO₂, less this stack's.", "check_against_measurements": "This method missed its check: for six elements, differences between mean shifts were 0.32 V off, where 0.25 was allowed and predicting no change gives 0.44. That supports a large change's direction, and not its size. The other quantities are unchecked. No measured shift was compared for Ag. No measured shift was compared for Be.", "limits": "There is no silicon channel, gate metal or fixed charge, and the layer was put at the interface by hand. The potentials have no explicit long-range electrostatics. PET-MAD's energies favour large dipoles more than r²SCAN's do, so it probably exaggerates differences between layers. The slab's free faces can set its gap. The melt's height is fixed by an assumed volume for each oxide, which the added thickness mostly repeats.", "note": "This is one small glass. Its step scatters from glass to glass by 0.6 to 1.2 V, depending on the layer, so only the mean of many is a prediction. A state's shares are as the DFT code divides it among the atoms, and another division would give other shares.", "zero_of_the_shifts": "The blank only adds HfO₂ to HfO₂, which should shift nothing, yet its vacuum step lies 0.26 ± 0.05 V from that of the stack with no layer, for an unknown cause. So the zero of these shifts is unsure by about that much, and those from the blank were mostly more negative than the measured ones.", "threshold_shift_of_all_cells_V": {"mean": -0.872, "standard_error": 0.078, "cells": 122, "mean_from_the_stack_with_no_layer": -0.612}, "r2SCAN": {"vacuum_step_hafnia_less_silica_eV": 0.667, "slab_gap_eV": 2.068, "highest_filled_state_shares": {"O": 0.41, "Si": 0.01, "Hf": 0.01, "Ag": 0.56, "Be": 0.01}, "lowest_empty_state_shares": {"O": 0.58, "Si": 0.15, "Hf": 0.01, "Ag": 0.24, "Be": 0.02}, "threshold_shift_V": -2.666, "largest_force_left_eV_per_angstrom": 0.106, "dopants": {"Ag": {"effective_coordination_number": 2.91, "oxygen_bond_angstrom": 2.267, "share_of_its_oxygens_on_Si": 0.33, "share_of_its_oxygens_on_Hf": 0.75}, "Be": {"effective_coordination_number": 2.71, "oxygen_bond_angstrom": 1.53, "share_of_its_oxygens_on_Si": 0.67, "share_of_its_oxygens_on_Hf": 0.17}}, "Si_O_Si_bridges": 43, "oxygens_on_one_Si": 9, "O_O_bonds": 0}, "HSE06_on_that_structure": {"vacuum_step_hafnia_less_silica_eV": 0.629, "slab_gap_eV": 3.045}, "structure_from_the_learned_potentials": {"cell_angstrom": [10.5, 10.5, 28.0], "elements": "O O O O Si O O Si O O O Si O O Si O O Si O O O O O O O O O O Si O Si O Si O O Si O Si O O O O Si O Si O O Si O O Si Si Si O O Si O O O O O Si Si O Si Si O Si Si Si O O O O O O O O O O O Hf Hf O Hf Hf O O O O O O O O O O O O O Hf O Hf O Hf O O O Hf O O O O Hf O O O O O Hf O Hf O Hf Hf Hf Hf Hf Hf Hf Hf O O O Hf Hf O O Hf O O O Hf O Hf Ag Be O O O O Be Ag O Ag Ag Ag Ag", "tags": "1011110101001111001100110100100110001000100101010101011100000001010010011121111122212121112221212222221212111222111122121121111121221222222211121111111111111", "positions_angstrom": [[1.043, 1.803, 9.873], [8.316, 8.392, 5.333], [6.277, 2.48, 14.316], [2.866, 8.927, 11.236], [3.364, 10.439, 11.62], [8.425, 3.537, 15.262], [6.318, 6.711, 5.154], [5.068, 2.145, 15.347], [1.421, 1.264, 5.408], [7.474, 10.102, 12.092], [6.534, 1.057, 5.833], [5.37, 5.598, 5.846], [3.306, 8.878, 8.586], [4.326, 4.985, 9.415], [10.025, 6.884, 10.991], [2.028, 0.786, 12.093], [9.181, 1.003, 5.475], [1.27, 0.757, 8.705], [9.289, 8.047, 11.855], [9.972, 0.164, 11.389], [0.269, 9.429, 5.609], [5.67, 9.144, 5.641], [10.247, 5.423, 11.889], [3.05, 6.881, 9.572], [2.613, 5.385, 7.449], [8.218, 3.659, 12.578], [7.86, 4.992, 8.011], [8.038, 2.604, 7.191], [7.364, 3.74, 14.058], [3.978, 0.631, 5.609], [2.709, 4.539, 6.065], [9.098, 6.335, 9.778], [3.57, 5.604, 10.761], [3.137, 3.019, 6.362], [5.168, 0.045, 7.907], [8.206, 8.943, 8.233], [1.251, 9.775, 9.352], [0.126, 0.5, 5.992], [1.202, 4.577, 5.473], [2.591, 0.856, 7.778], [4.696, 10.419, 12.439], [9.595, 8.329, 7.655], [6.825, 8.054, 5.916], [6.556, 5.109, 13.953], [2.78, 1.459, 6.278], [3.744, 0.612, 10.112], [8.992, 4.563, 5.671], [9.522, 3.861, 11.663], [10.44, 6.802, 5.681], [6.071, 8.35, 13.37], [10.389, 5.257, 6.154], [2.151, 8.413, 9.866], [3.793, 6.082, 8.29], [0.879, 7.479, 10.388], [9.301, 3.81, 10.029], [8.736, 9.559, 11.332], [3.939, 5.173, 5.177], [8.042, 10.459, 7.668], [7.034, 8.044, 7.545], [0.086, 0.824, 7.604], [4.993, 6.322, 7.247], [9.786, 8.22, 6.039], [7.77, 4.099, 6.661], [8.283, 9.13, 9.807], [9.235, 4.966, 8.88], [3.853, 10.345, 8.743], [6.305, 4.276, 6.003], [5.329, 0.082, 6.284], [0.64, 1.309, 11.412], [7.97, 1.132, 6.556], [10.423, 5.112, 7.788], [2.252, 4.909, 11.303], [2.186, 3.754, 18.929], [10.158, 3.75, 19.168], [6.019, 7.197, 22.791], [10.116, 7.138, 19.168], [9.562, 6.901, 15.246], [4.934, 3.667, 19.147], [4.858, 0.303, 19.103], [2.643, 9.345, 17.8], [8.782, 1.946, 21.029], [2.062, 8.942, 22.418], [4.648, 0.194, 21.318], [5.102, 8.867, 17.174], [9.896, 3.696, 21.318], [6.357, 5.503, 18.661], [6.06, 5.44, 20.835], [0.175, 0.168, 19.098], [7.741, 5.562, 17.115], [5.459, 2.092, 17.01], [8.461, 7.192, 22.844], [3.209, 0.193, 22.842], [3.533, 5.444, 21.03], [1.528, 5.557, 13.923], [0.768, 7.195, 22.79], [10.138, 2.158, 17.117], [6.019, 3.693, 22.793], [0.811, 8.942, 20.833], [3.21, 3.693, 22.846], [2.061, 5.443, 22.418], [8.46, 0.193, 22.842], [7.314, 8.942, 22.419], [0.334, 8.114, 16.969], [2.062, 1.941, 22.418], [2.735, 7.584, 15.672], [0.81, 5.444, 20.831], [10.374, 5.346, 17.077], [0.971, 8.789, 18.714], [4.972, 7.227, 19.2], [3.532, 1.945, 21.029], [8.784, 8.943, 21.029], [8.781, 5.444, 21.028], [3.658, 3.795, 17.481], [4.476, 0.633, 15.311], [2.367, 5.424, 17.027], [4.505, 6.172, 11.876], [8.46, 3.695, 22.845], [6.06, 1.935, 20.836], [1.057, 5.42, 18.755], [0.809, 1.934, 20.834], [1.024, 6.47, 15.569], [7.431, 0.266, 18.849], [7.312, 1.942, 22.42], [6.47, 8.935, 18.698], [3.656, 7.267, 17.496], [8.954, 7.215, 17.26], [0.905, 2.066, 18.656], [8.966, 3.85, 17.143], [4.647, 3.695, 21.322], [6.376, 1.909, 18.827], [3.21, 7.193, 22.843], [6.06, 8.941, 20.835], [7.899, 8.912, 17.052], [9.898, 0.194, 21.316], [7.312, 5.443, 22.42], [3.532, 8.943, 21.028], [0.769, 3.695, 22.787], [4.648, 7.195, 21.319], [6.02, 0.194, 22.791], [0.768, 0.194, 22.79], [2.669, 1.747, 17.575], [3.954, 0.194, 17.271], [4.878, 5.533, 17.284], [9.898, 7.194, 21.316], [6.611, 9.462, 15.268], [1.368, 5.226, 12.489], [7.482, 7.221, 18.923], [3.966, 3.338, 15.456], [7.499, 3.539, 18.547], [2.24, 7.109, 18.958], [6.07, 9.676, 12.581], [6.708, 6.27, 11.853], [0.102, 2.71, 12.064], [4.227, 7.913, 14.248], [7.774, 7.219, 14.183], [4.195, 5.128, 13.984], [9.012, 0.297, 16.983]]}, "structure_after_r2SCAN": {"cell_angstrom": [10.5, 10.5, 28.0], "elements": "O O O O Si O O Si O O O Si O O Si O O Si O O O O O O O O O O Si O Si O Si O O Si O Si O O O O Si O Si O O Si O O Si Si Si O O Si O O O O O Si Si O Si Si O Si Si Si O O O O O O O O O O O Hf Hf O Hf Hf O O O O O O O O O O O O O Hf O Hf O Hf O O O Hf O O O O Hf O O O O O Hf O Hf O Hf Hf Hf Hf Hf Hf Hf Hf O O O Hf Hf O O Hf O O O Hf O Hf Ag Be O O O O Be Ag O Ag Ag Ag Ag", "tags": "1011110101001111001100110100100110001000100101010101011100000001010010011121111122212121112221212222221212111222111122121121111121221222222211121111111111111", "positions_angstrom": [[1.123, 1.842, 9.843], [8.316, 8.392, 5.333], [6.61, 2.758, 14.281], [2.919, 8.956, 11.203], [3.436, 10.46, 11.603], [8.786, 3.826, 15.229], [6.318, 6.711, 5.154], [5.403, 2.471, 15.31], [1.421, 1.264, 5.408], [7.588, 10.297, 11.991], [6.534, 1.057, 5.833], [5.37, 5.598, 5.846], [3.287, 8.89, 8.51], [4.338, 4.943, 9.356], [10.09, 6.933, 10.932], [2.113, 0.821, 12.078], [9.181, 1.003, 5.475], [1.27, 0.757, 8.705], [9.427, 8.15, 11.78], [10.073, 0.242, 11.323], [0.269, 9.429, 5.609], [5.67, 9.144, 5.641], [10.407, 5.509, 11.828], [3.167, 6.916, 9.579], [2.613, 5.385, 7.449], [8.403, 3.83, 12.564], [7.86, 4.992, 8.011], [8.038, 2.604, 7.191], [7.672, 4.025, 14.076], [3.978, 0.631, 5.609], [2.709, 4.539, 6.065], [9.123, 6.35, 9.764], [3.724, 5.597, 10.748], [3.137, 3.019, 6.362], [5.168, 0.045, 7.907], [8.206, 8.943, 8.233], [1.272, 9.788, 9.345], [0.126, 0.5, 5.992], [1.202, 4.577, 5.473], [2.591, 0.856, 7.778], [4.788, 10.462, 12.385], [9.595, 8.329, 7.655], [6.825, 8.054, 5.916], [6.898, 5.404, 14.017], [2.78, 1.459, 6.278], [3.781, 0.62, 10.084], [8.992, 4.563, 5.671], [9.686, 3.952, 11.643], [10.44, 6.802, 5.681], [6.352, 8.519, 13.293], [10.389, 5.257, 6.154], [2.204, 8.426, 9.838], [3.793, 6.082, 8.29], [0.939, 7.468, 10.261], [9.392, 3.828, 10.021], [8.831, 9.65, 11.285], [3.939, 5.173, 5.177], [8.042, 10.459, 7.668], [7.034, 8.044, 7.545], [0.086, 0.824, 7.604], [4.993, 6.322, 7.247], [9.786, 8.22, 6.039], [7.77, 4.099, 6.661], [8.31, 9.15, 9.794], [9.235, 4.966, 8.88], [3.847, 10.346, 8.727], [6.305, 4.276, 6.003], [5.329, 0.082, 6.284], [0.741, 1.376, 11.398], [7.97, 1.132, 6.556], [10.423, 5.112, 7.788], [2.404, 4.943, 11.325], [2.628, 4.136, 18.858], [10.602, 4.139, 19.076], [6.506, 7.583, 22.712], [10.561, 7.512, 19.09], [9.921, 7.313, 15.179], [5.389, 4.051, 19.071], [5.317, 0.663, 19.031], [3.07, 9.706, 17.761], [9.269, 2.331, 20.949], [2.549, 9.328, 22.338], [5.135, 0.58, 21.239], [5.52, 9.238, 17.088], [10.382, 4.081, 21.239], [6.791, 5.878, 18.582], [6.547, 5.826, 20.756], [0.597, 0.548, 19.021], [8.175, 5.929, 17.059], [5.832, 2.454, 16.946], [8.948, 7.577, 22.764], [3.696, 0.579, 22.762], [4.02, 5.83, 20.95], [1.742, 5.947, 13.827], [1.255, 7.581, 22.71], [10.59, 2.542, 17.023], [6.506, 4.079, 22.714], [1.298, 9.327, 20.753], [3.697, 4.079, 22.766], [2.548, 5.829, 22.338], [8.948, 0.578, 22.762], [7.801, 9.328, 22.339], [0.73, 8.521, 16.894], [2.549, 2.327, 22.338], [3.08, 7.993, 15.638], [1.297, 5.83, 20.752], [10.792, 5.736, 16.985], [1.39, 9.17, 18.638], [5.419, 7.607, 19.11], [4.019, 2.33, 20.95], [9.271, 9.328, 20.949], [9.268, 5.83, 20.948], [4.081, 4.17, 17.43], [4.84, 0.952, 15.252], [2.794, 5.805, 16.949], [4.748, 6.185, 11.76], [8.947, 4.081, 22.766], [6.547, 2.321, 20.756], [1.492, 5.8, 18.672], [1.296, 2.32, 20.754], [1.377, 6.876, 15.506], [7.883, 0.656, 18.743], [7.799, 2.327, 22.34], [6.907, 9.328, 18.606], [4.076, 7.63, 17.433], [9.357, 7.604, 17.21], [1.335, 2.435, 18.576], [9.401, 4.22, 17.08], [5.134, 4.08, 21.242], [6.814, 2.277, 18.747], [3.697, 7.579, 22.764], [6.547, 9.327, 20.756], [8.302, 9.292, 16.955], [10.385, 0.58, 21.237], [7.8, 5.829, 22.34], [4.019, 9.329, 20.949], [1.256, 4.081, 22.708], [5.134, 7.581, 21.239], [6.507, 0.58, 22.712], [1.256, 0.579, 22.71], [3.088, 2.094, 17.545], [4.364, 0.544, 17.233], [5.305, 5.894, 17.216], [10.385, 7.58, 21.237], [6.95, 9.97, 15.174], [1.541, 5.409, 12.473], [7.917, 7.613, 18.842], [4.292, 3.65, 15.404], [7.943, 3.891, 18.466], [2.67, 7.483, 18.886], [6.215, 9.822, 12.52], [6.918, 6.529, 11.992], [0.246, 2.786, 12.044], [4.604, 8.176, 14.3], [8.09, 7.638, 14.235], [4.469, 5.428, 13.961], [9.444, 0.681, 16.788]]}, "run_times": ["melt and quench of 2 cells with the learned potential PET-MAD, 64 runs (157 atoms): 2,013 to 5,368 s each on 4 vCPUs (AMD EPYC, Intel Xeon).", "r²SCAN relaxation, 124 runs (157 atoms): 107 to 749 s each on 16 vCPUs (AMD EPYC, Intel Xeon).", "HSE06 single point, 4 runs (157 atoms): 592 to 692 s each on 16 vCPUs (AMD EPYC)."]}